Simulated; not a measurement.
{"formula": "Na3Ag3CuF8", "space_group": "C2/m", "property": "relaxed structure and formation energy", "method": {"name": "r²SCAN+U (U = 3 eV on Cu)", "program": "dft", "known_error": "On oxides, oxysalts and halides of mono- and divalent Cu in our tests, each left out of the fit of its elements' energies, it missed measured formation enthalpies by 0.02 eV per atom on average. Its competing phases and elements may have used any of our builds. Put on one zero, their energies agreed within 0.13 meV per atom in nine of ten, but about one magnetic run in fifty ended in another state."}, "notes": ["A learned potential took the relaxation's first steps, and DFT finished it. No distortion of lower symmetry was looked for, except any that an order of spins or orbitals brings, so the crystal may be unstable against one.", "The hull is built from a list of measured and predicted phases of these elements, in the same method. Most of those were relaxed by a learned potential and then loosely by DFT, which in a few left the potential's cell as it was.", "The energies of the metals with a U, and of O₂, F₂ and Cl₂, each have a shift that is fitted to measured formation enthalpies.", "A label such as Na1 counts that element's sites, in the structure's order.", "The formation energy is relative to bcc Na, fcc Ag, Cu's fitted energy and F₂'s fitted energy.", "Our list of phases has no other structure of this formula, so none was compared.", "In our tests on five chlorides and bromides, the gap in r²SCAN with a U was up to 1.5 eV too narrow. We have tested no fluoride, whose gap may be several eV too narrow.", "r²SCAN+U can choose the wrong magnetic order, or give one to a crystal that really has none.", "Where Cu is beyond divalent, the gap and the moments can be false: r²SCAN with a U gave both to LaCuO₃, whose films are paramagnetic metals (Wang et al., arXiv:2504.07369, 2025)."], "caution": "Some of these results are doubtful; see the notes after them.", "structure": {"cell": {"a": 11.3, "b": 6.447, "c": 6.776, "beta": 121.59}, "sites": [["Na", "2a", 0, 0, 0], ["Na", "4e", 0.25, 0.25, 0], ["Ag", "2d", 0, 0.5, 0.5], ["Ag", "4f", 0.25, 0.25, 0.5], ["Cu", "2b", 0, 0.5, 0], ["F", "4i", 0.2352, 0, 0.2144], ["F", "4i", 0.2655, 0, 0.7738], ["F", "8j", 0.0132, 0.2871, 0.811]], "relaxed_in": "r²SCAN+U (U = 3 eV on Cu)", "before_relaxation": {"source": "a calculated one from the Alexandria database", "space_group": "C2/m", "cell": {"a": 11.597, "b": 6.573, "c": 6.861, "beta": 120.9}, "sites": [["Na", "2a", 0, 0, 0], ["Na", "4e", 0.25, 0.25, 0], ["Ag", "2d", 0, 0.5, 0.5], ["Ag", "4f", 0.25, 0.25, 0.5], ["Cu", "2b", 0, 0.5, 0], ["F", "4i", 0.2323, 0, 0.2116], ["F", "4i", 0.2651, 0, 0.7709], ["F", "8j", 0.0149, 0.2902, 0.8124]]}}, "values": {"formation_energy_eV_per_atom": -2.02, "energy_above_hull_meV_per_atom": 29, "band_gap_eV": 2.04, "gap_is_direct": false, "least_direct_gap_eV": 2.07, "density_g_per_cm3": 4.8, "volume_Å3_per_atom": 14.02, "magnetic_order": "ferromagnetic", "kind_of_order_is_decided_in_this_method": false, "net_moment_μB_per_formula_unit": 1.0, "dimensions_of_bonding": 3, "is_polar": false, "nearest_neighbours_Å": {"Cu–F": 1.94, "Na–F": 2.23, "Ag–F": 2.39}, "neighbours": {"Na1 and Na2": "6 F at 2.23 to 2.30 Å [NaF₆ octahedron, angles 73 to 107°]", "Ag1 and Ag2": "6 F at 2.39 to 2.60 Å", "Cu": "6 F (4 at 1.94 and 2 at 2.26 Å) [CuF₆ octahedron, uneven bonds]", "F1": "3 Na (2 at 2.23 and 1 at 2.26 Å) and 3 Ag (2 at 2.46 and 1 at 2.58 Å)", "F2": "1 Cu at 2.26 Å, 2 Na at 2.29 Å and 2 Ag at 2.39 Å", "F3": "1 Cu at 1.94 Å, 2 Na at 2.30 Å and 2 Ag at 2.45 and 2.60 Å"}, "shortest_distances_of_other_pairs_Å": {"Na–Na": 3.22, "Na–Cu": 3.22, "Ag–Ag": 3.22, "Na–Ag": 3.39, "Ag–Cu": 3.39}, "lowest_mixture_of_other_formulas": [{"formula": "Na2CuF4", "space_group": "P2_1/c", "share_of_atoms": 0.467, "formation_energy_eV_per_atom": -2.542, "structure_is_from": "the Materials Project"}, {"formula": "AgF", "space_group": "P6_3/mmc", "share_of_atoms": 0.267, "formation_energy_eV_per_atom": -1.169, "structure_is_from": "our own calculations"}, {"formula": "NaAgF2", "space_group": "P6_3/mmc", "share_of_atoms": 0.267, "formation_energy_eV_per_atom": -2.067, "structure_is_by_analogy": true}], "energy_above_that_mixture_meV_per_atom": 29}, "notes_on_the_results": {"notes": ["Another state ties with parallel spins, which are shown by convention.", "The lowest orders that were compared lie within 1 meV per magnetic atom of each other, so in this method the crystal would order only below about 10 K, if at all, unless other pairs of spins couple more strongly.", "Through its 6 F, each Na shares edges with 4 Na, 4 Ag and 2 Cu, and corners with 6 Ag. Through its 6 F, each Ag shares edges with 4 Na, 4 Ag and 2 Cu, and corners with 6 Na. Through its 6 F, Cu shares edges with 6 Na and 6 Ag.", "The AgF in the mixture lies 20 meV per atom below a measured form, which is in space group Fm-3m (COD 9008598).", "The magnetic order is undecided, since the lowest states are too close to rank with confidence.", "Occupations of the d shells' natural orbitals, out of 1 for each spin, with U = 3 eV on Cu: Cu, majority 1.00 × 3, 0.99 × 2 and minority 1.00 × 3, 0.99, 0.21.", "The electrons with a U may settle in several states, and this is the lowest that a search found in this cell.", "The band gap is indirect, from Γ to a point near k = (0.04, 0.48, −0.5). Both edges of the gap belong to the minority spin. The least direct gap within one spin lies at Γ. Here k is in the reciprocal axes of the conventional cell."]}, "run_times": {"relaxation_and_ground_state": ["The learned potential PET-MAD, first guess at the structure, which DFT may not use (15 atoms): 9 s on 4 vCPUs (AMD EPYC).", "r²SCAN+U single point, 8 runs (15 atoms): from 10 s (48 k-points, light settings) to 46 s (48 k-points, spin-polarised, light settings) on 4 vCPUs (Intel Xeon), summing to 3.7 min.", "r²SCAN+U single point, 6 runs (30 atoms, spin-polarised): from 15 s (24 k-points, light settings) to 85 s (108 k-points) on 16 vCPUs (Intel Xeon), summing to 3.3 min.", "r²SCAN+U search for the lowest filling of the orbitals, 2 runs (15 atoms, 16 k-points, spin-polarised, light settings): 18 to 19 s each on 4 vCPUs (Intel Xeon).", "r²SCAN+U relaxation, 4 runs (15 atoms, spin-polarised): from 16 s (48 k-points, 5 steps) to 35 s (6×6×6 k-mesh, 2 steps) on 16 vCPUs (Intel Xeon), summing to 99 s.", "r²SCAN+U single point with band energies, 2 runs (15 atoms, 6×6×6 k-mesh, spin-polarised): 28 s (bands at 115 k-points) and 34 s (bands at 42 k-points) on 16 vCPUs (Intel Xeon).", "Together these used 1.9 vCPU-hours."]}}